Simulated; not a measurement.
{"formula": "SrVSeO6", "space_group": "P-31c", "property": "orbital make-up of the electronic states", "method": {"name": "r²SCAN, with Löwdin's projections of the states", "program": "our DFT code", "known_error": "In our tests on 61 crystals, our DFT code and VASP agreed within 0.05 eV on a centre and 1 point on a share nine times in ten, but another choice of orbitals often changes a share by 10 to 60% of itself, and typically moves a centre by 0.1 eV, or by 0.3 for an early metal's d and 0.7 for a metal's p."}, "notes": ["Our DFT code projects the states on free atoms' orbitals, made orthogonal by Löwdin's method, and our own script averages over energy, so counts and shares are approximate.", "A shell's centre is the mean energy of the middle 80% of its filled states, over all its element's atoms, and its marks are the means around their 10% and 90% points. Its count includes its share of the bonds, so a formally empty shell has one too.", "What a shell has below the lowest energy that is counted, as in the 2s bands of N, O and F, is left out, so its count can be short.", "Energies are from the valence-band top, and states are counted down to −12 eV. A shell may have gaps between its marks, so its centre is a mean and needn't be a level. Weight in a distant band can pull a mark far out, and the centre too.", "The shares of the highest filled and the lowest empty state are means over any states that are degenerate with them. Those within 0.3 eV can differ, since a flatter band nearby can outweigh that state.", "The rest of the states lies in shells that aren't named, such as most elements' outer s, or in no orbital, as between the atoms. Most metals' empty p shells aren't projected on, so their neighbours' counts and shares take in part of that weight.", "The empty d shell of Sr is projected on for the shares, and not for the counts.", "The d shell of Sr is wide enough to take in part of the neighbours' states, so its weight in the filled states can be too high.", "These states are calculated without spin–orbit coupling, which would split Se 4p.", "The remaining notes are on the crystal's structure and ground state.", "r²SCAN can choose the wrong magnetic order, or give one to a crystal that really has none."], "caution": "The crystal's structure or ground state is in some doubt; see the notes after the results.", "structure": {"cell": {"a": 4.994, "c": 10.672}, "sites": [["Sr", "2b", 0, 0, 0], ["V", "2c", "1/3", "2/3", 0.25], ["Se", "2d", "2/3", "1/3", 0.25], ["O", "12i", 0.0154, 0.3994, 0.6518]], "relaxed_in": "r²SCAN", "starting_structure": "a calculated one from the Alexandria database"}, "values": {"filled_shells": {"V 3d": {"electrons_per_atom": 2.9, "centre_eV": -3.68, "lower_mark_eV": -6.9, "upper_mark_eV": -0.2}, "Se 4p": {"electrons_per_atom": 1.4, "centre_eV": -7.81, "lower_mark_eV": -8.1, "upper_mark_eV": -6.3}, "O 2p": {"electrons_per_atom": 4.8, "centre_eV": -4.03, "lower_mark_eV": -7.2, "upper_mark_eV": -2.4}}, "shares_within_0.3_eV_of_the_valence_band_top_percent": {"V 3d": 69, "O 2p": 24, "Se 4p": 1, "the rest": 5}, "shares_within_0.3_eV_of_the_conduction_band_bottom_percent": {"V 3d": 66, "O 2p": 26, "Sr 4d": 1, "Se 4p": 1, "the rest": 6}, "shares_of_the_highest_filled_state_percent": {"V 3d": 71, "O 2p": 24, "Se 4p": 2, "the rest": 3}, "shares_of_the_lowest_empty_state_percent": {"V 3d": 62, "O 2p": 25, "Sr 4d": 2, "Se 4p": 1, "the rest": 10}}, "ground_state": {"method": "r²SCAN", "program": "our DFT code", "energy_above_hull_meV_per_atom": 147, "magnetic_order": "antiferromagnetic"}, "notes_on_the_results": {"notes": ["The remaining notes are on the crystal's structure and ground state.", "Without a U, the gap in r²SCAN of a compound with moments on an open d shell can be several times too narrow."]}, "run_times": {"this_property": ["Our DFT code, r²SCAN single point with density of states, 2 runs (36 atoms, 72 k-points, 462-point k-mesh for the density of states, spin-polarised): 96 s to 1.9 min each on 16 vCPUs (AMD EPYC).", "Of these, the runs added for the analysis of the shells (methods run: r²SCAN) used 26 vCPU-minutes.", "Of these, the runs added for the analysis of the band edges (methods run: r²SCAN) used 31 vCPU-minutes.", "A calculation may also rest on runs that weren't added for it."]}}